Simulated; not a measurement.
{"formula": "Ba4CaTe5", "space_group": "R-3m", "property": "relaxed structure and formation energy", "method": {"name": "r²SCAN+rVV10", "program": "dft"}, "notes": ["A learned potential took the relaxation's first steps, and DFT finished it. No distortion of lower symmetry was looked for, except any that an order of spins or orbitals brings, so the crystal may be unstable against one.", "The values with spin–orbit coupling rest on a further run, with no atom moved. All the others leave it out.", "The hull is built from a list of measured and predicted phases of these elements, in the same method. Most of those were relaxed by a learned potential and then loosely by DFT, which in a few left the potential's cell as it was.", "A label such as Ba1 counts that element's sites, in the structure's order.", "The formation energy is relative to bcc Ba, fcc Ca and trigonal Te.", "Our list of phases has no other structure of this formula, so none was compared.", "The gap in r²SCAN+rVV10 is typically 20 to 30% too narrow, by our tests.", "With spin–orbit coupling a gap in r²SCAN+rVV10 is usually too narrow, so it needn't be nearer the real one than the gap without."], "values": {"formation_energy_eV_per_atom": -2.058, "energy_above_hull_meV_per_atom": 18, "cohesive_energy_eV_per_atom": 4.42, "band_gap_eV": 1.81, "gap_is_direct": false, "least_direct_gap_eV": 2.32, "density_g_per_cm3": 5.0, "volume_Å3_per_atom": 40.79, "magnetic_order": "none", "formation_energy_with_spin_orbit_eV_per_atom": -2.051, "band_gap_with_spin_orbit_eV": 1.57, "least_direct_gap_with_spin_orbit_eV": 2.07, "dimensions_of_bonding": 3, "is_polar": false, "nearest_neighbours_Å": {"Ca–Te": 3.28, "Ba–Te": 3.49}, "neighbours": {"Ba1": "6 Te at 3.49 Å [BaTe₆ octahedron]", "Ba2": "6 Te at 3.49 Å [BaTe₆ octahedron]", "Ca": "6 Te at 3.28 Å [CaTe₆ octahedron, angles 84 to 96°]", "Te1": "6 Ba at 3.49 Å", "Te2": "6 Ba at 3.49 Å", "Te3": "3 Ca at 3.28 Å and 3 Ba at 3.49 Å"}, "lowest_mixture_of_other_formulas": [{"formula": "BaTe", "space_group": "Fm-3m", "share_of_atoms": 0.8, "formation_energy_eV_per_atom": -2.114, "structure_is_from": "the Materials Project"}, {"formula": "CaTe", "space_group": "Fm-3m", "share_of_atoms": 0.2, "formation_energy_eV_per_atom": -1.927, "structure_is_from": "the Materials Project"}], "energy_above_that_mixture_meV_per_atom": 18}, "structure": {"cell": {"a": 4.863, "c": 59.753}, "sites": [["Ba", "6c", 0, 0, 0.2012], ["Ba", "6c", 0, 0, 0.3963], ["Ca", "3a", 0, 0, 0], ["Te", "3b", 0, 0, 0.5], ["Te", "6c", 0, 0, 0.0975], ["Te", "6c", 0, 0, 0.3051]], "relaxed_in": "r²SCAN+rVV10", "before_relaxation": {"source": "a calculated one from the Alexandria database", "space_group": "R-3m", "cell": {"a": 4.913, "c": 60.257}, "sites": [["Ba", "6c", 0, 0, 0.2013], ["Ba", "6c", 0, 0, 0.3962], ["Ca", "3a", 0, 0, 0], ["Te", "3b", 0, 0, 0.5], ["Te", "6c", 0, 0, 0.0975], ["Te", "6c", 0, 0, 0.3052]]}}, "notes_on_the_results": {"notes": ["Through its 6 Te, Ba1 shares edges with 12 Ba, and corners with 6 Ba (Ba–Te–Ba 180°). Through its 6 Te, Ba2 shares edges with 9 Ba and 3 Ca, and corners with 3 Ba (Ba–Te–Ba 180°) and 3 Ca. Through its 6 Te, Ca shares edges with 6 Ba and 6 Ca, and corners with 6 Ba.", "The relaxed crystal is itself among the listed phases, one from Alexandria.", "No moments survive from a start with parallel spins.", "The band gap is indirect, from Γ to the zone-boundary point k = (0, 0.5, 1). The least direct gap lies at the zone-boundary point k = (0, 0.5, 1). Here k is in the reciprocal axes of the conventional cell."], "on_the_method": {"known_error": "On compounds with a large volume per atom in our tests, it missed measured formation enthalpies by 0.06 eV per atom and volumes by 1.7% on average. Its competing phases and elements may have used any of our builds. Put on one zero, their energies agreed within 0.13 meV per atom in nine of ten, but about one magnetic run in fifty ended in another state."}}, "run_times": {"relaxation_and_ground_state": ["The learned potential PET-MAD, first guess at the structure, which DFT may not use (10 atoms): 11 s on 4 vCPUs (AMD EPYC).", "r²SCAN+rVV10 single point, 2 runs (10 atoms): 6 s (16 k-points) and 12 s (25 k-points, spin-polarised) on 4 vCPUs (AMD EPYC).", "r²SCAN+rVV10 relaxation (10 atoms, 25 k-points, 5 steps): 13 s on 4 vCPUs (AMD EPYC).", "r²SCAN+rVV10 relaxation (10 atoms, 121 k-points, 2 steps): 8 s on 16 vCPUs (AMD EPYC).", "r²SCAN+rVV10 single point with band energies (10 atoms, 25 k-points, bands at 40 k-points): 8 s on 16 vCPUs (AMD EPYC).", "r²SCAN+rVV10 single point with band energies, 2 runs (10 atoms, 25 k-points): 13 s (bands at 19 k-points) and 19 s (bands at 32 k-points) on 4 vCPUs (AMD EPYC).", "r²SCAN+rVV10+SOC single point with band energies, 2 runs (10 atoms, 16 k-points): 8 s (bands at 9 k-points) and 8 s (with a search for the band edges over many further k-points) on 16 vCPUs (AMD EPYC).", "Together these used 13 vCPU-minutes."]}}